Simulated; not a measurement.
{"material": "amorphous Si₅₅B₃₇Al₈ oxide", "family": "silicate glasses and oxynitrides", "design": {"base": "Si", "second": "Al", "second_percent": 8, "third": "B", "third_percent": 37, "fourth": null, "fourth_percent": 0, "nitrogen": 0}, "nominal_atomic_percent": {"Al": 2.88, "B": 13.33, "O": 63.96, "Si": 19.82}, "method": "The learned potential PET-MAD-S 1.6 cooled 6 melts of about 99 atoms (starting temperature 4200 to 4500 K) at 120 K/ps, with its pressure corrected to DFT's, to 45% of their starting temperature, and then to 300 K in a few ps. r²SCAN+rVV10 then relaxed each glass's atoms and volume at 0 K. Springs kept the hot anions from pairing. So fast a quench leaves more disorder than a real glass has, and the composition may really crystallise or unmix. VASP then calculated the cells in r²SCAN+rVV10 at one k-point, without spin. A cell counts as relaxed if no force is over 0.15 eV/Å. A learned potential proposes how the ions follow a strain or a field, and directions in which it slides are pinned. That can leave one cell's modulus a fifth too high. The moduli are Voigt's averages, an upper bound. Neighbours are counted within 1.32 times the cation's usual distance to its three nearest anions, and their means are over the cations. The mean bond length averages each kind of bond's median. The formation energy is from the elements' crystals and molecules, whose runs had their own cutoff and k-meshes, with no correction. The electrons' responses are plain r²SCAN's. The spectrum is of independent electrons on a finer mesh, with the empty bands raised by HSE06's shift. Tauc's line is fitted where α is 30,000 to 200,000 per cm, and no gap is given where it ends well below the cells' lowest transitions. The index is at 633 nm, from ε∞ in a finite field, with that spectrum's dispersion.", "check_against_measurements": {"summary": "Against measurements on dense films and bulk glasses of oxides and oxynitrides, this method's mean error, and its root-mean-square error in a change, were: density 1% low and 5% (45 cases); Young's modulus 18% low and 21% (29 cases); index 1% high and 3% (34 cases); dielectric constant κ 3% low and 37% (76 cases); Tauc gap 13% low and 23% (31 cases, and 1 with no value). Over amorphous materials of all sorts, they were 1% high and 2% for 50 bond lengths, and 1% high and 13% for 53 coordination numbers. No formation energy or thermal conductivity was compared.", "properties": {"density": {"bar": "met", "least_change_taken_as_resolved": "12%"}, "Young's modulus": {"bar": "missed, with an error in a change of 21% (23% among films), against a bar of 11% and 64% for predicting no change", "least_change_taken_as_resolved": "26%"}, "refractive index": {"bar": "missed, with an error in a change of 4.1% among films, against a bar of 3.5% and 19% for predicting no change", "least_change_taken_as_resolved": "7%"}, "dielectric constant κ": {"bar": "missed, with an error in a change of 37% (45% among films), against a bar of 15% and 90% for predicting no change", "least_change_taken_as_resolved": "45%"}, "Tauc gap": {"bar": "missed, with an error in a change of 23%, against a bar of 9% and 39% for predicting no change", "least_change_taken_as_resolved": "26%"}, "mean bond length": {"bar": "missed, with an error in a change of 2.7% among films, against a bar of 2% and 22% for predicting no change", "least_change_taken_as_resolved": "4%"}, "mean coordination number": {"bar": "missed, with an error in a change of 13% (15% among films), against a bar of 10% and 69% for predicting no change", "least_change_taken_as_resolved": "17%"}}}, "density_g_per_cm3": {"mean": 2.208, "standard_error": 0.017, "cells": 6}, "youngs_modulus_gpa": {"mean": 52.097, "standard_error": 1.551, "cells": 6}, "refractive_index": {"mean": 1.49, "standard_error": 0.005, "cells": 4}, "static_dielectric_constant": {"mean": 3.994, "standard_error": 0.051, "cells": 4}, "tauc_gap_ev": {"mean": 7.816, "standard_error": 0.023, "cells": 4}, "mean_coordination": {"mean": 3.631, "standard_error": 0.014, "cells": 6}, "mean_bond_length_angstrom": {"mean": 1.552, "standard_error": 0.002, "cells": 6}, "formation_energy_ev_per_atom": {"mean": -2.826, "standard_error": 0.005, "cells": 6}, "reuss_lower_bound_on_youngs_modulus_gpa": 37.802, "neighbours": {"Al": {"O": {"number": 4.059, "median_distance_angstrom": 1.733}}, "B": {"O": {"number": 2.987, "median_distance_angstrom": 1.368}}, "O": {"Al": {"number": 0.182, "median_distance_angstrom": 1.733}, "B": {"number": 0.621, "median_distance_angstrom": 1.368}, "Si": {"number": 1.242, "median_distance_angstrom": 1.617}}, "Si": {"O": {"number": 4.0, "median_distance_angstrom": 1.617}}}, "spectrum": {"note": "Near and below the gap it includes the defect states that so fast a quench leaves.", "photon_energy_ev": [6.8, 7.3, 7.8, 8.3, 8.8, 9.3, 9.8, 10.3, 10.8], "epsilon_2": [0.0, 0.009, 0.038, 0.102, 0.277, 0.6, 1.112, 1.469, 1.693]}, "notes_on_the_results": {"remarks": ["HSE06's highest filled and lowest empty levels at Γ, which may be a defect's, lie 6.74, 6.81, 6.81, 7.11 eV apart in the cells. It puts the six levels on each side of the gap 1.15 eV further apart, on average, than r²SCAN does.", "Tauc's line is fitted to the cells' mean r²SCAN spectrum of independent electrons, raised by that much, where α is 30,000 to 200,000 cm⁻¹. α first reaches 10,000 cm⁻¹ at 7.85 eV and 100,000 cm⁻¹ at 9.05 eV.", "The cells' own indices are 1.477, 1.498, 1.487, 1.497, and those cells' mean density is 2.215 g/cm³."]}, "run_times": ["melt and quench on the learned potential PET-MAD-S 1.6 (with VASP's single points, to correct its pressure), 6 runs (97 to 100 atoms): 3,500 to 4,673 s each on 4 vCPUs (Intel Xeon).", "r²SCAN+rVV10 relaxation in VASP, 6 runs (97 to 100 atoms): 203 to 853 s each on 16 vCPUs (AMD EPYC, Intel Xeon).", "r²SCAN response to a field in VASP, 4 runs (97 to 100 atoms): 749 to 1,749 s each on 16 vCPUs (AMD EPYC, Intel Xeon).", "r²SCAN response to a field in VASP (again, by damped steps, as the Born charges had missed their sum rule), 4 runs (97 to 100 atoms): 841 to 2,230 s each on 16 vCPUs (AMD EPYC, Intel Xeon).", "r²SCAN+rVV10 force constants in VASP, 4 runs (97 to 100 atoms): 461 to 845 s each on 16 vCPUs (AMD EPYC, Intel Xeon).", "r²SCAN+rVV10 elastic constants in VASP, 6 runs (97 to 100 atoms): 811 to 1,309 s each on 16 vCPUs (AMD EPYC).", "HSE06 levels in VASP, 4 runs (97 to 100 atoms): 123 to 192 s each on 16 vCPUs (AMD EPYC, Intel Xeon).", "r²SCAN optical spectrum in VASP, 4 runs (97 to 100 atoms): 321 to 651 s each on 16 vCPUs (AMD EPYC, Intel Xeon)."]}